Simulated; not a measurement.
{"formula": "ScMn6Sn6", "space_group": "P6/mmm", "property": "surface energy and work function", "of": {"face": "(1 0 -1 0)", "terminations": ["2 Sn, with 4 Mn at 0.81 Å beneath it as cut", "ScMn2Sn2, with 2 Sn at 1.61 Å beneath it as cut"]}, "method": {"name": "r²SCAN on a slab", "program": "dft", "known_error": "In our r²SCAN tests on four faces of Fe and Ni, work functions were 0.25 to 1.0 eV too low, and Fe's mean surface energy matched measurement; other magnets' are untested."}, "notes": ["The slab was started in the crystal's magnetic order, and no other was tried at the face.", "The surface stress is rough: in our test on one face of a metal, it went from 0.8 to 1.9 N/m with the mesh and the thickness.", "The moments are sizes, for each element's outermost atoms, however deep those lie. Each is within a sphere whose radius is about 0.4 of its atom's shortest bond, so a change in that bond at the face changes the value by that alone.", "The cut breaks 15.9 Mn–Sn (2.75 to 2.92 Å), 15.9 Sn–Sn (3.19 to 3.58 Å), 7.9 Mn–Mn (2.77 to 2.80 Å), 6.0 Sc–Mn (3.55 to 3.56 Å) and 6.0 Sc–Sn (3.18 to 3.23 Å) bonds per nm², for the two new faces together.", "The slab's two sides differ, so its energy and stress are their means, and any pair of numbers is in the order of the terminations.", "The slab is bare and stoichiometric. A learned potential (PET-OMat) chose its cut and starting positions, from which r²SCAN relaxed it, with its middle held. A reconstruction may have been missed, and no other thickness was tried.", "The values leave out spin–orbit coupling.", "The remaining notes are on the crystal's structure and ground state.", "r²SCAN can give a metal moments that are too large, or that the real one lacks, and can choose the wrong order.", "r²SCAN's large moments on Mn made several metals' volumes over 5% too large in our tests."], "caution": "The crystal's structure or ground state is in some doubt; see the notes after the results.", "structure": {"cell": {"a": 5.57, "c": 9.061}, "sites": [["Sc", "1a", 0, 0, 0], ["Mn", "6i", 0.5, 0, 0.2466], ["Sn", "2c", "1/3", "2/3", 0], ["Sn", "2d", "1/3", "2/3", 0.5], ["Sn", "2e", 0, 0, 0.3324]], "relaxed_in": "r²SCAN", "starting_structure": "a calculated one from the Materials Project", "slab": {"atoms": 78, "thickness_A": 14.5, "surface_cell": {"a": 10.59, "b": 10.68, "gamma": 116.9}}}, "values": {"mean_surface_energy_J_per_m2": 0.94, "work_function_eV": [4.4, 4.03], "mean_tensile_surface_stress_averaged_over_directions_N_per_m": 0.7, "outer_atoms_move_out_from_slab_middle_A": [{"Sn": 0.11}, {"Sn": 0.13, "Mn": 0.09, "Sc": -0.3}], "moment_within_spheres_of_topmost_atoms_μB": [{"Mn": 3.77}, {"Mn": 4.17}], "their_moment_within_spheres_in_the_crystal_μB": [{"Mn": 3.52}, {"Mn": 3.47}]}, "ground_state": {"method": "r²SCAN", "program": "dft", "energy_above_hull_meV_per_atom": 3, "magnetic_order": "antiferromagnetic", "kind_of_order_is_decided_in_this_method": false}, "notes_on_the_results": {"notes": ["The remaining notes are on the crystal's structure and ground state.", "The magnetic order is undecided, since the lowest states are too close to rank with confidence.", "In its magnetic order, a distortion strains the crystal by up to 0.7% and shifts atoms by up to 0.03 Å, which is averaged out in the structure that is given."]}, "run_times": {"this_property": ["The learned potential PET-OMat, first guess at the structure, which DFT may not use (26 atoms): 13 s on 4 vCPUs (AMD EPYC).", "The learned potential PET-OMat, screening and relaxations of candidate slabs, 3 runs (at most 96 atoms): from 40 s (1 face) to 88 s (6 faces) on 16 vCPUs, summing to 2.9 min.", "r²SCAN relaxation in a fixed cell (52 atoms, 28 k-points, spin-polarised, cell with vacuum, 5 steps): 2.4 min on 16 vCPUs (AMD EPYC).", "r²SCAN relaxation in a fixed cell (78 atoms, 16 k-points, spin-polarised, cell with vacuum, 5 steps): 2.8 min on 32 vCPUs (AMD EPYC).", "r²SCAN single point, 2 runs (spin-polarised): 8 s (26 atoms, 480 k-points) and 9 s (52 atoms, 60 k-points, cell with vacuum) on one H100 GPU.", "r²SCAN single point (78 atoms, 36 k-points, spin-polarised, cell with vacuum): 6.3 min on 32 vCPUs (Intel Xeon).", "r²SCAN single point, 2 runs (26 atoms, spin-polarised): 2.6 min (504 k-points) and 3.8 min (480 k-points) on 16 vCPUs (AMD EPYC).", "r²SCAN relaxation in a fixed cell (52 atoms, 28 k-points, spin-polarised, cell with vacuum, 6 steps): 7.1 min on 16 vCPUs (AMD EPYC).", "r²SCAN single point (52 atoms, 60 k-points, spin-polarised, cell with vacuum): 6.2 min on 16 vCPUs (AMD EPYC).", "Together these used 12 vCPU-hours and 17 s of an H100.", "These runs were for 3 cuts of its faces together."]}}